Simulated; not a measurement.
{"formula": "Zr2VTe4", "space_group": "C2/m", "property": "plasma frequency and Fermi velocity", "method": {"name": "r²SCAN+rVV10", "program": "The DFT code and BoltzTraP2 26.3.1", "known_error": "In our tests on 28 metals, its plasma frequencies missed the measured ones by 13% in the median and were mostly too high, most of all in the magnets Fe and FeSn, at 1.7 and 2.6 times the measured."}, "notes": ["BoltzTraP2 interpolated the bands from 794 irreducible k-points. The sums over the Fermi surface are at 300 K, without spin–orbit coupling, averaged over magnetic domains. The plasma frequency is Drude's, unscreened. All electrons are taken to have one mean free path λ, which isn't calculated. Correlations that make electrons heavier are left out.", "These are the figures of the magnetic order that is given, and can change much with that order.", "The remaining notes are on the crystal's structure and ground state.", "r²SCAN+rVV10 can give a metal moments that are too large, or that the real one lacks, and can choose the wrong order."], "caution": "The crystal's structure or ground state is in some doubt; see the notes after the results.", "values": {"plasma_frequency_eV": 1.95, "rms_fermi_velocity_1e5_m_per_s": 3.33, "resistivity_times_mean_free_path_1e-16_ohm_m2": 45.0, "lowest_plasma_frequency_eV": 1.38, "highest_plasma_frequency_eV": 2.19, "resistivity_times_mean_free_path_along_best_axis_1e-16_ohm_m2": 35.6, "resistivity_times_mean_free_path_along_worst_axis_1e-16_ohm_m2": 82.1}, "structure": {"cell": {"a": 14.985, "b": 3.921, "c": 6.991, "beta": 117.07}, "sites": [["Zr", "4i", 0.2513, 0, 0.2832], ["V", "2a", 0, 0, 0], ["Te", "4i", 0.1064, 0, 0.4444], ["Te", "4i", 0.3759, 0, 0.0442]], "relaxed_in": "r²SCAN+rVV10", "starting_structure": "a calculated one from the Alexandria database"}, "ground_state": {"method": "r²SCAN+rVV10", "program": "dft", "energy_above_hull_meV_per_atom": 0, "magnetic_order": "antiferromagnetic"}, "notes_on_the_results": {"notes": ["The plasma frequency is 2.19 eV along b, 2.17 at 10° from c and 1.38 at 10° from the normal to the bc plane, with a root mean square of 1.95. On their own k-mesh, these sums have 0.34 states per eV and atom at the Fermi level.", "The resistivity times λ is 35.6 × 10⁻¹⁶ Ω m² at 9° from c, 37.8 along b and 82.1 at 9° from the normal to the bc plane, with a harmonic mean of 45.0.", "The remaining notes are on the crystal's structure and ground state.", "In its magnetic order, a distortion shifts atoms by up to 0.02 Å, which is averaged out in the structure that is given."]}, "run_times": {"this_property": ["r²SCAN+rVV10 single point with band energies, 6 runs (14 atoms, 280 k-points, spin-polarised): from 58 s (bands at 110 k-points) to 95 s (bands at 320 k-points) on 16 vCPUs (AMD EPYC), summing to 8.2 min.", "BoltzTraP2, band interpolation and Boltzmann transport, 3 runs (14 atoms, 10 bands): from 3 s (110 irreducible k-points) to 4 s (794 irreducible k-points) on 4 vCPUs (AMD EPYC), summing to 10 s.", "Together these used 2.2 vCPU-hours."]}}